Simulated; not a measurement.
{"formula": "Rb2V3O8", "space_group": "P4bm", "property": "electronic permittivity and Born charges", "method": {"name": "HSE06 perturbation theory, with the ions held, on the structure from r²SCAN+U (U = 1 eV on V), in its magnetic order", "program": "dft", "known_error": "In our tests of HSE06 on 15 magnetic insulators, beside four in which it gave no value or didn't finish, the electronic permittivity was typically 6% from the measured one, and no crystal's mean error was much over 10%, except in two compounds of Eu, whose values were 20 and 51% too high."}, "notes": ["The indices and the reflectance, at normal incidence, hold well below the gap and above the vibrations, and the polarisability is by Clausius and Mossotti's relation. A single permittivity is a mean over directions, and the single index and the reflectance follow from the mean electronic permittivity. The principal indices are listed lowest first, and the birefringence is their spread.", "Tensors have x along a and y in the plane of a and b, and a Born tensor is that of the atom at its site's listed position, with a row for each direction of the field. An element's sites are numbered in the structure's order.", "The structure's stability wasn't tested in HSE06.", "The remaining notes are on the crystal's structure and ground state.", "r²SCAN+U can choose the wrong magnetic order, or give one to a crystal that really has none.", "A U can give moments to a compound with one d electron that really has none, as it does the metal SrVO₃, and VO₂, whose ions really pair."], "caution": "The crystal's structure or ground state is in some doubt; see the notes after the results.", "structure": {"cell": {"a": 8.898, "c": 5.614}, "sites": [["Rb", "4c", 0.1698, 0.6698, 0], ["V", "2a", 0, 0, 0.4695], ["V", "4c", 0.3664, 0.8664, 0.4749], ["O", "2a", 0, 0, 0.7546], ["O", "2b", 0.5, 0, 0.3594], ["O", "4c", 0.3703, 0.8703, 0.7655], ["O", "8d", 0.085, 0.1929, 0.3672]], "relaxed_in": "r²SCAN+U (U = 1 eV on V)", "starting_structure": "a calculated one from the Materials Project"}, "values": {"electronic_permittivity": 3.1, "refractive_index": 1.76, "principal_refractive_indices": [1.627, 1.825, 1.825], "birefringence": 0.198, "reflectance_below_the_gap": 0.076, "electronic_polarisability_Å3_per_formula_unit": 21.9, "electronic_permittivity_tensor": [[3.33, 0, 0], [0, 3.33, 0], [0, 0, 2.65]], "born_charges_e": [{"site": "Rb", "mean": 1.28, "tensor": [[1.18, 0.15, 0.01], [0.15, 1.18, 0.01], [0.02, 0.02, 1.48]]}, {"site": "V1", "mean": 3.84, "tensor": [[4.66, -0.19, 0], [0.19, 4.66, 0], [0, 0, 2.21]]}, {"site": "V2", "mean": 3.85, "tensor": [[4.37, 0.06, -0.02], [0.06, 4.37, -0.02], [0.09, 0.09, 2.81]]}, {"site": "O1", "mean": -1.18, "tensor": [[-0.91, 0, 0], [0, -0.91, 0], [0, 0, -1.71]]}, {"site": "O2", "mean": -2.23, "tensor": [[-2.84, -2.18, 0], [-2.18, -2.84, 0], [0, 0, -1.0]]}, {"site": "O3", "mean": -1.24, "tensor": [[-0.74, -0.13, -0.11], [-0.13, -0.74, -0.11], [-0.02, -0.02, -2.24]]}, {"site": "O4", "mean": -2.05, "tensor": [[-1.28, -1.02, -0.17], [-0.98, -3.98, -0.45], [-0.04, -0.28, -0.9]]}]}, "ground_state": {"method": "r²SCAN+U", "program": "dft", "energy_above_hull_meV_per_atom": 0, "magnetic_order": "ferromagnetic", "kind_of_order_is_decided_in_this_method": false}, "notes_on_the_results": {"notes": ["The remaining notes are on the crystal's structure and ground state.", "The magnetic order is undecided, since the lowest states are too close to rank with confidence."]}, "run_times": {"this_property": ["HSE06 single point (26 atoms, 12 k-points, spin-polarised): 3.8 min on 16 vCPUs (AMD EPYC).", "HSE06 DFPT permittivity and Born charges with their ground state (26 atoms, 12 k-points, spin-polarised): 15 min on 32 vCPUs (AMD EPYC).", "Together these used 8.8 vCPU-hours."]}}